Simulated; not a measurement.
{"material": "amorphous SiO₂", "defect": "Sr in place of Si", "method": "These results are calculated by density functional theory, in the hybrid HSE06 unless a key names another functional. The film is modelled by 6 periodic cells, with no surface, which were chosen from 12 for a low energy, a wide gap and few dangling bonds. First the learned potential PET-MAD-S 1.6 quenched them from the melt at about 80 K/ps, with springs to keep hot anions from pairing. r²SCAN then aged each by keeping whichever of over 100 local disturbances lowered it, and r²SCAN+rVV10 relaxed it to zero stress. Plain r²SCAN then relaxed its atoms once more. Each site is a random Si atom of a cell. The film only relaxes about the defect, and isn't melted or annealed with it, so an impurity that was there during growth may be bonded otherwise. Our plane-wave PAW DFT code relaxed each charge at fixed volume and spin, first in r²SCAN (500 eV) from distorted starts and from the neighbouring charges' structures, and then in HSE06 (450 eV) from the best of those, at the k-point (¼, ¼, ¼), with Γ too for the band edges. Spin–orbit coupling and zero-point motion are left out. Charged cells have Kumagai and Oba's correction, and vertical levels that of Gake et al., both in our own code, with the film's dielectric constants from perturbation theory in r²SCAN, at Γ in one to three of its cells.", "known_error": "In our tests, mostly on vacancies, H and main-group guests in oxides and nitrides, a site's thermodynamic level in HSE06 moved by 0.05 eV in VASP at the same structures (root mean square), by 0.2 in a cell four times as large, and by 0.2 with 60% more starts, which moved a mean of six sites by 0.1. Most hardly moved, and a few by 1 eV or more. Those starts moved HSE06's vertical levels by 0.4 eV, and formation energies in both HSE06 and r²SCAN by 0.2, apart from two sites in Si₃N₄. Where we compared them, HSE06's gaps of such cells lay from about 1.5 eV under measured ones (SiO₂ and AlN) to about 1 over (Nb₂O₅), so whether a level near an edge is in a real film's gap isn't settled.", "check_against_measurements": "In HSE06, eleven vertical levels in amorphous oxides were 0.9 eV from measured absorption, photoemission and detrapping energies (root mean square), which misses our bar of 0.6, though an absorption also has the attraction that these leave out. The error in a change was 1.2 eV, against 2.1 for predicting none. HSE06's thermodynamic levels in two silicate glasses failed against redox potentials in melts: under 80% of pairs were in order, and changes were worse than predicting none. A melt compensates each charge and these cells don't, and the errors follow the defect's charge, by about 1 eV for each unit.", "warnings": ["Some of these results are doubtful; see the notes after them."], "definitions": "A level is the Fermi level at which two relaxed charges are equal in energy, whatever barrier lies between them. A vertical level keeps the atoms of its first charge, and has no attraction between electron and hole. Each method's edges are its own highest filled and lowest empty levels of the same cell with nothing added. They can be tail states, and they and the film's own traps can lie on the miscoordinated atoms that a fast quench leaves. U is the level at which a charge gains an electron less that at which it loses one. It is given only at sites where every carrier is on or beside the defect, and the spin on the Sr changes in both steps with no bond between anions made or broken, so its mean needn't be the difference of the mean levels. A carrier counts as spread if under about half of it lies in a sphere of 15 atoms' volume. So small a cell can't hold a shallow, hydrogen-like state. A state with no unpaired electron is spin-restricted. Each method has its own state of each charge, which is the lowest that it found, except that one with a spread carrier has to be 0.7 eV lower to count, and one with a carrier trapped elsewhere 0.5 eV. Charges that weren't tried can be lower, as the film itself can trap further carriers. A bond is any contact within 0.45 Å of the covalent radii's sum that no third atom bridges at over 80°. Formation energies have the Fermi level at the method's own valence edge, and exchange atoms with fcc Sr and Si. They leave out what the glass itself gained, where undoing the defect shows a gain. If the Sr held all the change, its formal valence would be the charge plus 4. An atom's spin or share is that in its Voronoi cell.", "charges_tried": ["0", "−1", "−2"], "site": "3 of 6", "place_angstrom": [3.82, 8.29, 0.74], "bonds_of_the_Si_that_was_there_in_r2scan": "O at 1.62, O at 1.63, O at 1.63, O at 1.63 Å", "the_host_cells_atoms_by_number_of_bonds_in_r2scan": {"O": {"2": 72}, "Si": {"4": 36}}, "structure_before_relaxing_made_from_the_r2scan_host": {"lattice_angstrom": [[11.573, 0.278, -0.173], [0.278, 11.647, -0.398], [-0.173, -0.398, 12.012]], "positions_angstrom": {"O1": [11.55, 1.8, 0.83], "O2": [6.22, 11.76, 7.34], "O3": [9.06, 4.94, 7.55], "O4": [9.46, 1.67, 4.5], "O5": [2.82, 9.29, 10.07], "O6": [7.83, 0.16, 9.58], "O7": [5.97, 9.45, 3.18], "O8": [5.04, 8.09, 9.3], "O9": [9.36, 8.62, 0.98], "O10": [10.92, 0.62, 6.37], "O11": [7.13, 5.08, 9.16], "O12": [0.29, 8.32, 0.13], "O13": [6.18, 2.17, 6.28], "O14": [11.46, 4.52, 8.47], "O15": [6.84, 6.25, 6.73], "O16": [9.42, 6.23, 2.07], "O17": [9.95, 2.42, 8.13], "O18": [7.97, 3.73, 5.26], "O19": [4.25, 6.67, 6.3], "O20": [4.4, 7.66, 2.12], "O21": [3.64, 11.32, 11.55], "O22": [7.16, 9.54, 8.37], "O23": [1.06, 10.72, 11.32], "O24": [9.03, 8.34, 3.58], "O25": [0.81, 1.28, 8.5], "O26": [10.84, 4.31, 1.14], "O27": [2.21, 3.88, 9.85], "O28": [11.27, 8.5, 5.04], "O29": [9.69, 3.98, 3.41], "O30": [7.28, 8.12, 10.61], "O31": [9.84, 0.25, 11.17], "O32": [7.1, 7.46, 2.0], "O33": [9.38, 9.54, 9.69], "O34": [6.67, 11.41, 4.75], "O35": [1.03, 6.26, 1.43], "O36": [5.77, 2.05, 1.22], "O37": [2.91, 9.65, 0.79], "O38": [0.55, 5.64, 10.83], "O39": [10.62, 11.47, 8.32], "O40": [3.7, 2.53, 2.79], "O41": [3.81, 9.52, 7.5], "O42": [4.88, 0.26, 3.14], "O43": [10.87, 10.9, 0.81], "O44": [11.3, 9.16, 2.58], "O45": [2.97, 0.24, 9.46], "O46": [2.83, 4.79, 7.46], "O47": [3.2, 2.32, 7.94], "O48": [2.83, 7.27, -0.07], "O49": [8.33, 0.5, 6.56], "O50": [5.54, 6.06, 10.92], "O51": [5.14, 8.74, -0.09], "O52": [2.07, 9.24, 5.57], "O53": [10.55, 3.68, 5.95], "O54": [6.18, 2.53, 3.71], "O55": [4.28, 10.4, 4.9], "O56": [2.76, 7.27, 8.41], "O57": [4.34, 1.89, 10.96], "O58": [8.51, 7.28, 8.47], "O59": [1.81, 7.33, 3.75], "O60": [1.57, 6.69, 6.22], "O61": [5.64, 11.17, 9.85], "O62": [9.91, 10.68, 4.3], "O63": [0.06, 3.0, 11.02], "O64": [4.72, 4.18, 9.17], "O65": [2.75, 4.99, 2.92], "O66": [5.87, 7.0, 4.3], "O67": [11.7, 5.56, 3.37], "O68": [1.82, 3.33, 1.11], "O69": [5.49, 4.56, 5.28], "O70": [2.43, 0.01, 6.89], "O71": [6.23, 3.59, 11.29], "O72": [4.28, 4.17, 0.85], "Si73": [10.28, 3.91, 7.55], "Si74": [9.55, 11.15, 9.48], "Si75": [2.54, 10.13, 11.44], "Si76": [1.23, 6.99, 0.02], "Si77": [10.85, 9.31, 1.02], "Si78": [2.36, 0.97, 8.18], "Si79": [5.73, 7.65, 10.69], "Si80": [1.28, 7.89, 5.18], "Si81": [9.57, 0.42, 5.51], "Si82": [10.37, 9.19, 3.91], "Si83": [8.11, 8.6, 9.3], "Si84": [7.85, 5.89, 7.96], "Si85": [3.59, 8.6, 8.82], "Si86": [5.63, 6.13, 5.65], "Si87": [6.75, 11.07, 8.69], "Si88": [8.7, 7.67, 2.13], "Si89": [5.91, 4.7, 10.13], "Si90": [0.65, 4.19, 10.08], "Si91": [2.87, 6.34, 7.09], "Si92": [5.47, 10.8, 3.89], "Si93": [10.89, 1.11, 7.92], "Si94": [5.82, 7.87, 2.92], "Si95": [3.24, 10.19, 6.12], "Si96": [6.72, 0.65, 6.44], "Si97": [4.03, 0.35, 10.66], "Si98": [0.32, 3.05, 0.6], "Si99": [9.45, 3.27, 4.8], "Si100": [10.43, 5.05, 2.49], "Si101": [5.29, 3.13, 0.09], "Si102": [1.47, 5.98, 2.95], "Si103": [3.26, 3.78, 8.63], "Si104": [3.12, 3.77, 1.92], "Si105": [5.14, 1.8, 2.71], "Si106": [6.44, 3.27, 5.12], "Si107": [11.2, 0.36, 0.21], "Sr108": [3.82, 8.29, 0.74]}}, "gap_in_hse06_ev": 7.48, "gap_in_r2scan_ev": 6.37, "levels": [{"charges": "0/−1", "above_valence_edge_in_hse06_ev": 4.02, "below_conduction_edge_in_hse06_ev": 3.46, "above_valence_edge_in_r2scan_ev": 2.91, "notes_on_hse06": ["Here the spin changes on the atoms beside the Sr, and hardly on the Sr itself."]}, {"charges": "−1/−2", "above_valence_edge_in_hse06_ev": 4.28, "below_conduction_edge_in_hse06_ev": 3.2, "above_valence_edge_in_r2scan_ev": 3.48, "notes_on_hse06": ["Here the spin changes on the atoms beside the Sr, and hardly on the Sr itself."]}], "vertical_levels": [{"from_charge": "−1", "to_charge": "0", "above_valence_edge_in_hse06_ev": 1.35, "below_conduction_edge_in_hse06_ev": 6.13}, {"from_charge": "−1", "to_charge": "−2", "above_valence_edge_in_hse06_ev": 6.65, "below_conduction_edge_in_hse06_ev": 0.83}, {"from_charge": "−2", "to_charge": "−1", "above_valence_edge_in_hse06_ev": 2.56, "below_conduction_edge_in_hse06_ev": 4.91}], "states_in_hse06": [{"charge": "0", "unpaired_electrons": 0, "carriers": "on or beside the defect", "lowest_of_the_charges_tried_at_fermi_levels": "below 4.02 eV", "formation_energy_in_r2scan_ev": 4.11, "bonds_of_the_added_Sr": "O at 2.25, O at 2.49, O at 2.55, O at 2.56, O at 2.71, O at 2.78, O at 3.03 Å", "new_bonds_between_anions": ["O37–O51 at 1.46 Å"], "other_minima": [{"uncorrected_energy_over_this_in_hse06_ev": 0.31, "unpaired_electrons": 0}, {"uncorrected_energy_over_this_in_hse06_ev": 1.28, "unpaired_electrons": 2}], "unpaired_electrons_tried_in_either_method": [0, 2], "starts": {"HSE06": 3, "r²SCAN": 24}, "largest_force_ev_per_angstrom": 0.028, "relaxed_positions_of_atoms_that_moved_over_0.15_angstrom": {"O1": [11.43, 1.54, 0.74], "O2": [6.72, 12.16, 7.69], "O3": [8.95, 4.59, 7.83], "O4": [9.71, 1.79, 4.34], "O5": [2.55, 9.53, 9.46], "O6": [8.22, -0.03, 9.99], "O7": [6.32, 9.61, 3.53], "O8": [4.96, 8.44, 9.25], "O9": [8.91, 8.66, 1.17], "O10": [10.99, 0.62, 6.21], "O11": [7.14, 5.03, 9.53], "O12": [-0.38, 7.88, 0.35], "O13": [6.34, 2.49, 6.39], "O14": [11.41, 4.37, 8.67], "O15": [6.67, 5.85, 7.1], "O16": [9.08, 6.07, 2.01], "O17": [10.1, 2.16, 8.22], "O18": [8.17, 3.81, 5.07], "O19": [4.25, 6.49, 6.19], "O20": [4.45, 7.66, 3.14], "O21": [3.66, 10.79, 11.28], "O22": [7.35, 9.65, 8.37], "O23": [1.4, 10.28, 12.04], "O24": [8.98, 8.17, 3.72], "O25": [0.89, 0.81, 8.56], "O26": [10.49, 4.0, 1.08], "O29": [10.26, 4.29, 3.65], "O31": [10.77, -0.28, 10.7], "O32": [6.87, 7.37, 2.34], "O33": [9.58, 9.22, 9.59], "O34": [6.26, 11.66, 5.17], "O35": [1.92, 6.77, 1.09], "O36": [5.66, 2.23, 1.32], "O37": [3.89, 8.73, -0.18], "O38": [0.45, 5.57, 10.96], "O39": [10.5, 11.14, 7.91], "O40": [3.7, 2.62, 3.03], "O41": [3.85, 9.41, 7.1], "O43": [10.56, 10.76, 0.54], "O44": [11.04, 9.27, 2.56], "O45": [3.4, 0.17, 9.22], "O46": [2.65, 4.79, 7.39], "O47": [3.0, 2.36, 7.97], "O48": [1.81, 8.41, -0.94], "O49": [8.36, 0.77, 6.3], "O50": [5.27, 6.27, 10.76], "O51": [5.31, 9.02, -0.07], "O52": [1.87, 9.4, 5.44], "O53": [10.6, 3.62, 6.14], "O55": [4.09, 10.38, 4.56], "O56": [2.9, 7.22, 8.3], "O57": [4.12, 1.67, 11.14], "O58": [8.48, 7.13, 8.43], "O59": [1.63, 7.48, 3.64], "O60": [1.59, 6.8, 6.1], "O61": [5.93, 11.28, 10.02], "O62": [9.74, 10.71, 4.28], "O63": [0.24, 2.91, 11.21], "O64": [4.64, 4.24, 9.05], "O65": [2.62, 5.09, 2.91], "O66": [6.38, 7.34, 4.95], "O67": [11.63, 6.01, 2.38], "O68": [1.48, 3.12, 1.63], "O69": [5.72, 4.73, 5.0], "O70": [2.57, 0.08, 6.74], "O71": [5.74, 3.78, 11.41], "O72": [3.84, 4.06, 0.88], "Si73": [10.27, 3.69, 7.73], "Si74": [9.89, 10.81, 9.37], "Si75": [2.55, 9.48, 11.13], "Si76": [1.0, 7.29, -0.2], "Si77": [10.43, 9.25, 1.06], "Si78": [2.45, 0.85, 8.14], "Si79": [5.65, 7.87, 10.56], "Si80": [1.19, 7.99, 5.1], "Si81": [9.63, 0.52, 5.34], "Si82": [10.21, 9.2, 3.95], "Si84": [7.83, 5.66, 8.2], "Si85": [3.52, 8.69, 8.52], "Si86": [5.76, 6.13, 5.8], "Si87": [7.09, 11.18, 8.91], "Si88": [8.47, 7.56, 2.29], "Si89": [5.68, 4.8, 10.14], "Si90": [0.65, 4.14, 10.24], "Si93": [10.97, 0.84, 7.82], "Si94": [5.91, 8.03, 3.54], "Si95": [3.18, 10.22, 5.86], "Si96": [6.78, 0.94, 6.59], "Si97": [4.12, 0.1, 10.65], "Si98": [0.16, 2.83, 0.72], "Si99": [9.7, 3.36, 4.81], "Si100": [10.33, 5.09, 2.27], "Si101": [4.96, 3.09, 0.15], "Si102": [1.54, 6.29, 2.6], "Si104": [2.87, 3.68, 2.15], "Si106": [6.62, 3.4, 5.08], "Si107": [11.43, 0.01, 0.21], "Sr108": [4.47, 6.69, 1.12]}}, {"charge": "−1", "unpaired_electrons": 1, "carriers": "on or beside the defect", "lowest_of_the_charges_tried_at_fermi_levels": "above 4.02 eV and below 4.28 eV", "formation_energy_in_r2scan_ev": 7.02, "correction_included_in_hse06_ev": 0.3, "bonds_of_the_added_Sr": "O at 2.28, O at 2.31, O at 2.48, O at 2.54, O at 2.62, O at 2.66 Å", "atoms_with_most_spin": [{"atom": "O48", "spin": 0.5, "from_the_added_atom_angstrom": 2.5, "bonds": "Si at 1.60, Sr at 2.54 Å"}, {"atom": "O37", "spin": 0.49, "from_the_added_atom_angstrom": 2.5, "bonds": "Si at 1.61, Sr at 2.48 Å"}], "other_minima": [{"uncorrected_energy_over_this_in_hse06_ev": 0.34, "unpaired_electrons": 1}], "unpaired_electrons_tried_in_either_method": [1], "starts": {"HSE06": 3, "r²SCAN": 14}, "largest_force_ev_per_angstrom": 0.019, "relaxed_positions_of_atoms_that_moved_over_0.15_angstrom": {"O3": [8.99, 4.78, 7.69], "O5": [2.75, 9.45, 9.76], "O7": [6.22, 9.47, 3.4], "O9": [9.08, 8.75, 1.18], "O11": [7.24, 5.09, 9.51], "O12": [-0.25, 8.09, 0.14], "O13": [6.33, 2.33, 6.41], "O15": [6.69, 6.01, 7.15], "O16": [9.32, 6.19, 1.93], "O18": [8.03, 3.8, 5.12], "O20": [4.51, 7.41, 3.08], "O21": [3.52, 11.14, 11.53], "O23": [0.96, 10.72, 11.15], "O24": [9.1, 8.15, 3.72], "O26": [10.78, 4.28, 0.98], "O27": [2.19, 4.05, 9.87], "O29": [9.87, 3.96, 3.36], "O32": [7.04, 7.34, 2.28], "O34": [6.6, 11.62, 4.78], "O35": [1.49, 6.45, 1.22], "O37": [2.46, 9.28, 0.43], "O38": [0.18, 5.44, 10.92], "O41": [3.97, 9.54, 7.38], "O48": [2.22, 7.64, -0.95], "O50": [5.44, 6.21, 10.98], "O51": [5.31, 9.0, -0.04], "O56": [2.79, 7.34, 8.27], "O57": [4.29, 1.8, 11.12], "O59": [1.74, 7.44, 3.66], "O63": [0.17, 2.82, 10.99], "O66": [6.46, 7.21, 4.85], "O67": [11.64, 5.77, 3.05], "O68": [1.71, 3.25, 1.25], "O71": [6.08, 3.68, 11.43], "O72": [4.13, 4.17, 0.91], "Si75": [2.41, 9.96, 11.26], "Si76": [0.93, 7.06, -0.2], "Si77": [10.6, 9.31, 1.06], "Si79": [5.74, 7.85, 10.76], "Si84": [7.87, 5.8, 8.2], "Si86": [5.76, 6.16, 5.84], "Si88": [8.61, 7.61, 2.26], "Si89": [5.86, 4.82, 10.28], "Si94": [5.96, 7.85, 3.42], "Si100": [10.38, 5.06, 2.33], "Si102": [1.49, 6.11, 2.81], "Si104": [3.01, 3.73, 2.03], "Sr108": [3.97, 7.35, 0.87]}}, {"charge": "−2", "unpaired_electrons": 0, "lowest_of_the_charges_tried_at_fermi_levels": "above 4.28 eV", "formation_energy_in_r2scan_ev": 10.5, "correction_included_in_hse06_ev": 1.43, "bonds_of_the_added_Sr": "O at 2.31, O at 2.32, O at 2.34, O at 2.42, O at 2.74, O at 2.97 Å", "unpaired_electrons_tried_in_either_method": [0], "starts": {"HSE06": 2, "r²SCAN": 11}, "largest_force_ev_per_angstrom": 0.015, "relaxed_positions_of_atoms_that_moved_over_0.15_angstrom": {"O1": [11.26, 1.74, 0.93], "O2": [6.26, 11.65, 7.23], "O3": [8.9, 4.68, 7.8], "O5": [2.76, 9.54, 9.97], "O6": [7.83, 0.08, 9.42], "O7": [5.96, 9.32, 3.34], "O9": [9.19, 8.73, 1.11], "O11": [7.15, 5.15, 9.58], "O12": [-0.11, 8.06, 0.05], "O13": [6.33, 2.16, 6.33], "O14": [11.4, 4.36, 8.52], "O15": [6.7, 6.01, 7.17], "O17": [9.94, 2.26, 8.1], "O20": [4.59, 7.04, 2.93], "O23": [0.96, 11.04, 11.05], "O24": [9.17, 8.26, 3.68], "O27": [2.1, 3.88, 9.96], "O28": [11.43, 8.65, 5.01], "O29": [9.84, 4.04, 3.43], "O31": [9.7, 0.25, 11.11], "O32": [7.14, 7.36, 2.28], "O34": [6.78, 11.44, 4.65], "O35": [1.45, 6.4, 1.28], "O37": [2.37, 9.89, 0.73], "O38": [0.08, 5.32, 10.99], "O40": [3.63, 2.43, 2.88], "O41": [3.93, 9.67, 7.53], "O43": [10.83, 10.82, 0.63], "O45": [3.08, 0.38, 9.41], "O46": [2.8, 4.97, 7.66], "O47": [3.17, 2.51, 7.99], "O48": [2.37, 7.33, -0.94], "O50": [5.41, 6.3, 11.12], "O51": [5.39, 9.18, 0.01], "O52": [2.23, 9.28, 5.56], "O55": [4.38, 10.54, 4.95], "O56": [2.71, 7.53, 8.29], "O57": [4.54, 1.86, 10.95], "O63": [0.04, 2.72, 11.05], "O64": [4.64, 4.33, 9.42], "O65": [2.6, 4.85, 3.0], "O66": [6.41, 7.1, 4.82], "O67": [11.68, 5.79, 3.18], "O68": [1.67, 3.1, 1.26], "O71": [6.1, 3.79, 11.57], "O72": [4.05, 4.04, 0.88], "Si73": [10.2, 3.78, 7.62], "Si75": [2.39, 10.27, 11.41], "Si76": [1.04, 6.93, -0.26], "Si79": [5.72, 7.92, 10.84], "Si80": [1.43, 7.96, 5.12], "Si84": [7.83, 5.77, 8.27], "Si85": [3.58, 8.75, 8.86], "Si86": [5.73, 6.11, 5.88], "Si89": [5.8, 4.91, 10.42], "Si90": [0.51, 4.01, 10.17], "Si94": [5.94, 7.67, 3.34], "Si98": [0.2, 2.92, 0.65], "Si102": [1.53, 6.06, 2.84], "Si103": [3.21, 3.92, 8.79], "Si104": [2.98, 3.63, 2.02], "Sr108": [3.67, 7.98, 0.99]}}], "notes_on_the_results": {"warnings": ["HSE06 often shares a hole between two O in silica, as at five of our six sites of Al there, where spin resonance finds it on one."]}}